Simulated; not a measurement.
{"series": "O K edges: perfect cells of amorphous In–Ga oxide (In:Ga = 1:5)", "what_changes": "the cell, or the atom", "about": "These values are gathered from the members' own records, and the series may have further members that aren't given here. A pair of members is compared in the methods that have both. The methods disagree on it if two put it in opposite orders, each by more than any stated margin, and it's otherwise too close to tell if one is within that margin. Signs are counted likewise. A percentage is null where the mean size is within the margin. Agreement between methods doesn't show that they're right.", "quantities": [{"quantity": "the edge of an O drawn at random, in eV", "methods_and_checks": ["Plane-wave PAW DFT in VASP 6.6.1, with the potentials In_d, Ga_d_GW, Zn, O and H, at 450 eV, in a periodic amorphous cell of about 72 metal atoms, made self-consistent at the one k-point (¼, ¼, ¼). Each run begins with a rough one in PBEsol, which in a charged cell gives a BRMIX warning, as it starts from neutral atoms. Every run is a single point at a structure that r²SCAN relaxed in our DFT code, in a cell that a learned potential had quenched. The O K edge is the absorption of X-rays by one O's 1s electron, in the dipole approximation, as the mean of three polarisations. The cell is made self-consistent, without spin, with a whole 1s electron or half of one taken from that O and from the cell, in the meta-GGA r²SCAN or LAK. With that density held, the empty levels are found at four special k-points. A line's energy is its level, plus the cost in total energy of the whole hole in the same functional, plus one constant for each method, which puts crystalline ZnO's highest peak at 537.6 eV, the median of seven published spectra, which span 1.1 eV. Lines are Gaussians, 1 eV wide at half height, and there are no vibrations or excitations of a second electron. Everything is for 528 to 548 eV. The edge is where the cross-section first reaches 0.25 Mb, the mean energy is weighted by it, and a peak is a maximum that stands out by 3% of the highest. An initial-state shift is the depth of r²SCAN's 1s level with no hole, less the mean in the perfect cell. The O were drawn at random. In, Ga and Zn count as bonded to O within 2.65, 2.35 and 2.5 Å, and to H within 2.45, 2.2 and 2.25, and H to O within 1.3. At three sites in r²SCAN with a whole hole, a 3×3×3 mesh in place of the four k-points changed the cross-section by 1% on average, and moved the edge and peaks by at most 0.1 eV, though a faint peak can come or go. No larger cell was tried, and no second code has repeated a spectrum. Six measured peaks of crystalline β-Ga₂O₃, In₂O₃ and Mg(OH)₂ were compared with our nearest ones. On the scale that we had fixed beforehand, from the highest peaks of ZnO and MgO, r²SCAN's with a whole hole were 1.0 eV off on average, or 30% of the peaks' spacing, which misses our bar of 15%. That matched different peaks of MgO, so after seeing the spectra we set the scale here on ZnO alone. On it the miss is 0.5 eV (15%) with a whole hole in either functional, which is no fresh test. Half a hole does as well on the oxides, but gives no separate first peak in the hydroxide. The heights weren't checked, and we found no measured spectrum of a film like these or of a defect."], "members": [{"member": "cell 1, O 103 (InGa2)", "r²SCAN, whole hole": 531.94, "r²SCAN, half a hole": 532.13, "LAK, whole hole": 531.83}, {"member": "cell 1, O 114 (Ga3)", "r²SCAN, whole hole": 532.38, "r²SCAN, half a hole": 532.61, "LAK, whole hole": 532.25}, {"member": "cell 1, O 125 (Ga3)", "r²SCAN, whole hole": 532.66, "r²SCAN, half a hole": 532.75, "LAK, whole hole": 532.58}, {"member": "cell 1, O 163 (Ga3)", "r²SCAN, whole hole": 533.11, "r²SCAN, half a hole": 533.39, "LAK, whole hole": 533.07}, {"member": "cell 1, O 173 (Ga3)", "r²SCAN, whole hole": 533.03, "r²SCAN, half a hole": 533.41, "LAK, whole hole": 532.98}, {"member": "cell 1, O 177 (Ga3)", "r²SCAN, whole hole": 532.46, "r²SCAN, half a hole": 532.54, "LAK, whole hole": 532.36}, {"member": "cell 1, O 74 (Ga3)", "r²SCAN, whole hole": 533.02, "r²SCAN, half a hole": 533.17, "LAK, whole hole": 532.97}, {"member": "cell 1, O 85 (Ga3)", "r²SCAN, whole hole": 532.93, "r²SCAN, half a hole": 533.0, "LAK, whole hole": 532.84}, {"member": "cell 2, O 113 (Ga3)", "r²SCAN, whole hole": 532.98, "r²SCAN, half a hole": 533.2, "LAK, whole hole": 532.93}, {"member": "cell 2, O 119 (In2Ga)", "r²SCAN, whole hole": 531.78, "r²SCAN, half a hole": 531.72, "LAK, whole hole": 531.74}, {"member": "cell 2, O 120 (Ga3)", "r²SCAN, whole hole": 532.9, "r²SCAN, half a hole": 533.06, "LAK, whole hole": 532.85}, {"member": "cell 2, O 160 (Ga3)", "r²SCAN, whole hole": 532.46, "r²SCAN, half a hole": 532.58, "LAK, whole hole": 532.41}, {"member": "cell 2, O 164 (Ga3)", "r²SCAN, whole hole": 532.76, "r²SCAN, half a hole": 533.09, "LAK, whole hole": 532.73}, {"member": "cell 2, O 167 (InGa2)", "r²SCAN, whole hole": 532.61, "r²SCAN, half a hole": 532.6, "LAK, whole hole": 532.58}, {"member": "cell 2, O 75 (Ga3)", "r²SCAN, whole hole": 532.72, "r²SCAN, half a hole": 532.87, "LAK, whole hole": 532.68}, {"member": "cell 2, O 97 (Ga3)", "r²SCAN, whole hole": 532.42, "r²SCAN, half a hole": 532.53, "LAK, whole hole": 532.36}, {"member": "cell 3, O 125 (Ga3)", "r²SCAN, whole hole": 532.67, "r²SCAN, half a hole": 532.85, "LAK, whole hole": 532.6}, {"member": "cell 3, O 130 (InGa2)", "r²SCAN, whole hole": 532.54, "r²SCAN, half a hole": 532.64, "LAK, whole hole": 532.51}, {"member": "cell 3, O 148 (InGa2)", "r²SCAN, whole hole": 532.72, "r²SCAN, half a hole": 532.75, "LAK, whole hole": 532.7}, {"member": "cell 3, O 159 (InGa2)", "r²SCAN, whole hole": 532.14, "r²SCAN, half a hole": 532.11, "LAK, whole hole": 532.07}, {"member": "cell 3, O 160 (Ga3)", "r²SCAN, whole hole": 532.65, "r²SCAN, half a hole": 532.84, "LAK, whole hole": 532.61}, {"member": "cell 3, O 167 (Ga3)", "r²SCAN, whole hole": 533.06, "r²SCAN, half a hole": 533.08, "LAK, whole hole": 533.04}, {"member": "cell 3, O 88 (Ga3)", "r²SCAN, whole hole": 532.65, "r²SCAN, half a hole": 532.84, "LAK, whole hole": 532.64}, {"member": "cell 3, O 90 (Ga3)", "r²SCAN, whole hole": 532.4, "r²SCAN, half a hole": 532.35, "LAK, whole hole": 532.35}, {"member": "cell 4, O 118 (Ga3)", "r²SCAN, whole hole": 533.06, "r²SCAN, half a hole": 533.25, "LAK, whole hole": 532.97}, {"member": "cell 4, O 119 (InGa2)", "r²SCAN, whole hole": 532.87, "r²SCAN, half a hole": 533.06, "LAK, whole hole": 532.87}, {"member": "cell 4, O 136 (Ga3)", "r²SCAN, whole hole": 532.26, "r²SCAN, half a hole": 532.4, "LAK, whole hole": 532.17}, {"member": "cell 4, O 153 (InGa2)", "r²SCAN, whole hole": 532.3, "r²SCAN, half a hole": 532.29, "LAK, whole hole": 532.27}, {"member": "cell 4, O 162 (Ga3)", "r²SCAN, whole hole": 533.24, "r²SCAN, half a hole": 533.25, "LAK, whole hole": 533.19}, {"member": "cell 4, O 173 (Ga3)", "r²SCAN, whole hole": 532.58, "r²SCAN, half a hole": 532.73, "LAK, whole hole": 532.44}, {"member": "cell 4, O 78 (InGa2)", "r²SCAN, whole hole": 532.31, "r²SCAN, half a hole": 532.22, "LAK, whole hole": 532.26}, {"member": "cell 4, O 96 (In2Ga2)", "r²SCAN, whole hole": 532.72, "r²SCAN, half a hole": 532.76, "LAK, whole hole": 532.71}, {"member": "cell 5, O 102 (Ga3)", "r²SCAN, whole hole": 532.6, "r²SCAN, half a hole": 532.75, "LAK, whole hole": 532.56}, {"member": "cell 5, O 124 (Ga3)", "r²SCAN, whole hole": 533.2, "r²SCAN, half a hole": 533.33, "LAK, whole hole": 533.17}, {"member": "cell 5, O 130 (Ga3)", "r²SCAN, whole hole": 532.65, "r²SCAN, half a hole": 532.71, "LAK, whole hole": 532.61}, {"member": "cell 5, O 157 (Ga3)", "r²SCAN, whole hole": 533.14, "r²SCAN, half a hole": 533.31, "LAK, whole hole": 533.13}, {"member": "cell 5, O 158 (InGa2)", "r²SCAN, whole hole": 532.65, "r²SCAN, half a hole": 532.71, "LAK, whole hole": 532.62}, {"member": "cell 5, O 167 (Ga3)", "r²SCAN, whole hole": 532.94, "r²SCAN, half a hole": 532.97, "LAK, whole hole": 532.89}, {"member": "cell 5, O 169 (Ga2)", "r²SCAN, whole hole": 531.91, "r²SCAN, half a hole": 532.06, "LAK, whole hole": 531.9}, {"member": "cell 5, O 99 (InGa2)", "r²SCAN, whole hole": 532.7, "r²SCAN, half a hole": 532.7, "LAK, whole hole": 532.65}, {"member": "cell 6, O 101 (InGa2)", "r²SCAN, whole hole": 532.3, "r²SCAN, half a hole": 532.55, "LAK, whole hole": 532.32}, {"member": "cell 6, O 102 (InGa2)", "r²SCAN, whole hole": 532.78, "r²SCAN, half a hole": 532.78, "LAK, whole hole": 532.71}, {"member": "cell 6, O 119 (InGa3)", "r²SCAN, whole hole": 532.77, "r²SCAN, half a hole": 532.75, "LAK, whole hole": 532.74}, {"member": "cell 6, O 132 (InGa2)", "r²SCAN, whole hole": 532.77, "r²SCAN, half a hole": 532.74, "LAK, whole hole": 532.76}, {"member": "cell 6, O 135 (Ga3)", "r²SCAN, whole hole": 532.94, "r²SCAN, half a hole": 533.01, "LAK, whole hole": 532.89}, {"member": "cell 6, O 179 (InGa2)", "r²SCAN, whole hole": 532.79, "r²SCAN, half a hole": 532.79, "LAK, whole hole": 532.75}, {"member": "cell 6, O 74 (InGa2)", "r²SCAN, whole hole": 531.84, "r²SCAN, half a hole": 531.72, "LAK, whole hole": 531.82}, {"member": "cell 6, O 80 (Ga3)", "r²SCAN, whole hole": 533.17, "r²SCAN, half a hole": 533.47, "LAK, whole hole": 533.16}, {"member": "cell 7, O 104 (Ga3)", "r²SCAN, whole hole": 532.81, "r²SCAN, half a hole": 532.95, "LAK, whole hole": 532.75}, {"member": "cell 7, O 109 (In2Ga)", "r²SCAN, whole hole": 531.05, "r²SCAN, half a hole": 531.19, "LAK, whole hole": 530.83}, {"member": "cell 7, O 134 (Ga3)", "r²SCAN, whole hole": 532.66, "r²SCAN, half a hole": 532.59, "LAK, whole hole": 532.61}, {"member": "cell 7, O 135 (InGa2)", "r²SCAN, whole hole": 531.73, "r²SCAN, half a hole": 531.69, "LAK, whole hole": 531.57}, {"member": "cell 7, O 136 (InGa2)", "r²SCAN, whole hole": 530.98, "r²SCAN, half a hole": 530.89, "LAK, whole hole": 530.79}, {"member": "cell 7, O 171 (Ga3)", "r²SCAN, whole hole": 532.89, "r²SCAN, half a hole": 533.15, "LAK, whole hole": 532.81}, {"member": "cell 7, O 177 (Ga3)", "r²SCAN, whole hole": 533.14, "r²SCAN, half a hole": 533.34, "LAK, whole hole": 533.1}, {"member": "cell 7, O 99 (InGa2)", "r²SCAN, whole hole": 532.13, "r²SCAN, half a hole": 532.09, "LAK, whole hole": 532.07}, {"member": "cell 8, O 102 (Ga3)", "r²SCAN, whole hole": 533.11, "r²SCAN, half a hole": 533.17, "LAK, whole hole": 533.07}, {"member": "cell 8, O 135 (InGa2)", "r²SCAN, whole hole": 532.7, "r²SCAN, half a hole": 532.78, "LAK, whole hole": 532.68}, {"member": "cell 8, O 139 (Ga3)", "r²SCAN, whole hole": 532.14, "r²SCAN, half a hole": 532.0, "LAK, whole hole": 532.09}, {"member": "cell 8, O 155 (Ga3)", "r²SCAN, whole hole": 533.09, "r²SCAN, half a hole": 533.38, "LAK, whole hole": 533.07}, {"member": "cell 8, O 160 (Ga3)", "r²SCAN, whole hole": 532.53, "r²SCAN, half a hole": 532.67, "LAK, whole hole": 532.51}, {"member": "cell 8, O 174 (Ga4)", "r²SCAN, whole hole": 532.96, "r²SCAN, half a hole": 532.87, "LAK, whole hole": 532.91}, {"member": "cell 8, O 79 (InGa2)", "r²SCAN, whole hole": 532.47, "r²SCAN, half a hole": 532.44, "LAK, whole hole": 532.46}, {"member": "cell 8, O 97 (InGa2)", "r²SCAN, whole hole": 532.56, "r²SCAN, half a hole": 532.69, "LAK, whole hole": 532.52}], "agreement": {"margin": 0.1, "all methods": {"on_each_member's_sign": {"agree": 64, "disagree": 0}, "on_each_pair's_order": {"agree": 1541, "disagree": 12, "too_close_to_tell": 463}}, "r²SCAN, half a hole against r²SCAN, whole hole": {"on_each_member's_sign": {"agree": 64, "disagree": 0}, "on_each_pair's_order": {"agree": 1581, "disagree": 7, "too_close_to_tell": 428}, "mean_difference": 0.0919, "mean_absolute_difference_as_percent_of_the_mean_size": 0.0, "mean_absolute_difference_in_changes_between_members_as_percent_of_their_mean_size": 27.8}, "LAK, whole hole against r²SCAN, whole hole": {"on_each_member's_sign": {"agree": 64, "disagree": 0}, "on_each_pair's_order": {"agree": 1660, "disagree": 0, "too_close_to_tell": 356}, "mean_difference": -0.0523, "mean_absolute_difference_as_percent_of_the_mean_size": 0.0, "mean_absolute_difference_in_changes_between_members_as_percent_of_their_mean_size": 8.8}}}, {"quantity": "the mean energy of an O drawn at random, in eV", "methods_and_checks": ["Plane-wave PAW DFT in VASP 6.6.1, with the potentials In_d, Ga_d_GW, Zn, O and H, at 450 eV, in a periodic amorphous cell of about 72 metal atoms, made self-consistent at the one k-point (¼, ¼, ¼). Each run begins with a rough one in PBEsol, which in a charged cell gives a BRMIX warning, as it starts from neutral atoms. Every run is a single point at a structure that r²SCAN relaxed in our DFT code, in a cell that a learned potential had quenched. The O K edge is the absorption of X-rays by one O's 1s electron, in the dipole approximation, as the mean of three polarisations. The cell is made self-consistent, without spin, with a whole 1s electron or half of one taken from that O and from the cell, in the meta-GGA r²SCAN or LAK. With that density held, the empty levels are found at four special k-points. A line's energy is its level, plus the cost in total energy of the whole hole in the same functional, plus one constant for each method, which puts crystalline ZnO's highest peak at 537.6 eV, the median of seven published spectra, which span 1.1 eV. Lines are Gaussians, 1 eV wide at half height, and there are no vibrations or excitations of a second electron. Everything is for 528 to 548 eV. The edge is where the cross-section first reaches 0.25 Mb, the mean energy is weighted by it, and a peak is a maximum that stands out by 3% of the highest. An initial-state shift is the depth of r²SCAN's 1s level with no hole, less the mean in the perfect cell. The O were drawn at random. In, Ga and Zn count as bonded to O within 2.65, 2.35 and 2.5 Å, and to H within 2.45, 2.2 and 2.25, and H to O within 1.3. At three sites in r²SCAN with a whole hole, a 3×3×3 mesh in place of the four k-points changed the cross-section by 1% on average, and moved the edge and peaks by at most 0.1 eV, though a faint peak can come or go. No larger cell was tried, and no second code has repeated a spectrum. Six measured peaks of crystalline β-Ga₂O₃, In₂O₃ and Mg(OH)₂ were compared with our nearest ones. On the scale that we had fixed beforehand, from the highest peaks of ZnO and MgO, r²SCAN's with a whole hole were 1.0 eV off on average, or 30% of the peaks' spacing, which misses our bar of 15%. That matched different peaks of MgO, so after seeing the spectra we set the scale here on ZnO alone. On it the miss is 0.5 eV (15%) with a whole hole in either functional, which is no fresh test. Half a hole does as well on the oxides, but gives no separate first peak in the hydroxide. The heights weren't checked, and we found no measured spectrum of a film like these or of a defect."], "members": [{"member": "cell 1, O 103 (InGa2)", "r²SCAN, whole hole": 538.66, "r²SCAN, half a hole": 539.04, "LAK, whole hole": 538.67}, {"member": "cell 1, O 114 (Ga3)", "r²SCAN, whole hole": 539.14, "r²SCAN, half a hole": 539.6, "LAK, whole hole": 539.12}, {"member": "cell 1, O 125 (Ga3)", "r²SCAN, whole hole": 538.93, "r²SCAN, half a hole": 539.35, "LAK, whole hole": 538.91}, {"member": "cell 1, O 163 (Ga3)", "r²SCAN, whole hole": 539.28, "r²SCAN, half a hole": 539.75, "LAK, whole hole": 539.29}, {"member": "cell 1, O 173 (Ga3)", "r²SCAN, whole hole": 538.79, "r²SCAN, half a hole": 539.3, "LAK, whole hole": 538.71}, {"member": "cell 1, O 177 (Ga3)", "r²SCAN, whole hole": 538.99, "r²SCAN, half a hole": 539.37, "LAK, whole hole": 538.96}, {"member": "cell 1, O 74 (Ga3)", "r²SCAN, whole hole": 538.9, "r²SCAN, half a hole": 539.4, "LAK, whole hole": 538.86}, {"member": "cell 1, O 85 (Ga3)", "r²SCAN, whole hole": 538.78, "r²SCAN, half a hole": 539.23, "LAK, whole hole": 538.73}, {"member": "cell 2, O 113 (Ga3)", "r²SCAN, whole hole": 538.99, "r²SCAN, half a hole": 539.4, "LAK, whole hole": 538.97}, {"member": "cell 2, O 119 (In2Ga)", "r²SCAN, whole hole": 538.45, "r²SCAN, half a hole": 538.74, "LAK, whole hole": 538.44}, {"member": "cell 2, O 120 (Ga3)", "r²SCAN, whole hole": 538.85, "r²SCAN, half a hole": 539.28, "LAK, whole hole": 538.83}, {"member": "cell 2, O 160 (Ga3)", "r²SCAN, whole hole": 538.99, "r²SCAN, half a hole": 539.3, "LAK, whole hole": 538.98}, {"member": "cell 2, O 164 (Ga3)", "r²SCAN, whole hole": 539.1, "r²SCAN, half a hole": 539.65, "LAK, whole hole": 539.09}, {"member": "cell 2, O 167 (InGa2)", "r²SCAN, whole hole": 538.66, "r²SCAN, half a hole": 539.09, "LAK, whole hole": 538.62}, {"member": "cell 2, O 75 (Ga3)", "r²SCAN, whole hole": 539.11, "r²SCAN, half a hole": 539.5, "LAK, whole hole": 539.08}, {"member": "cell 2, O 97 (Ga3)", "r²SCAN, whole hole": 538.55, "r²SCAN, half a hole": 539.04, "LAK, whole hole": 538.51}, {"member": "cell 3, O 125 (Ga3)", "r²SCAN, whole hole": 539.01, "r²SCAN, half a hole": 539.44, "LAK, whole hole": 538.99}, {"member": "cell 3, O 130 (InGa2)", "r²SCAN, whole hole": 538.35, "r²SCAN, half a hole": 538.78, "LAK, whole hole": 538.32}, {"member": "cell 3, O 148 (InGa2)", "r²SCAN, whole hole": 538.54, "r²SCAN, half a hole": 538.97, "LAK, whole hole": 538.53}, {"member": "cell 3, O 159 (InGa2)", "r²SCAN, whole hole": 538.96, "r²SCAN, half a hole": 539.34, "LAK, whole hole": 538.91}, {"member": "cell 3, O 160 (Ga3)", "r²SCAN, whole hole": 538.78, "r²SCAN, half a hole": 539.22, "LAK, whole hole": 538.8}, {"member": "cell 3, O 167 (Ga3)", "r²SCAN, whole hole": 538.87, "r²SCAN, half a hole": 539.45, "LAK, whole hole": 538.85}, {"member": "cell 3, O 88 (Ga3)", "r²SCAN, whole hole": 538.9, "r²SCAN, half a hole": 539.43, "LAK, whole hole": 538.87}, {"member": "cell 3, O 90 (Ga3)", "r²SCAN, whole hole": 538.54, "r²SCAN, half a hole": 538.95, "LAK, whole hole": 538.52}, {"member": "cell 4, O 118 (Ga3)", "r²SCAN, whole hole": 538.89, "r²SCAN, half a hole": 539.33, "LAK, whole hole": 538.84}, {"member": "cell 4, O 119 (InGa2)", "r²SCAN, whole hole": 538.91, "r²SCAN, half a hole": 539.42, "LAK, whole hole": 538.9}, {"member": "cell 4, O 136 (Ga3)", "r²SCAN, whole hole": 538.99, "r²SCAN, half a hole": 539.5, "LAK, whole hole": 538.97}, {"member": "cell 4, O 153 (InGa2)", "r²SCAN, whole hole": 539.26, "r²SCAN, half a hole": 539.6, "LAK, whole hole": 539.26}, {"member": "cell 4, O 162 (Ga3)", "r²SCAN, whole hole": 538.74, "r²SCAN, half a hole": 539.17, "LAK, whole hole": 538.72}, {"member": "cell 4, O 173 (Ga3)", "r²SCAN, whole hole": 539.01, "r²SCAN, half a hole": 539.44, "LAK, whole hole": 538.99}, {"member": "cell 4, O 78 (InGa2)", "r²SCAN, whole hole": 538.95, "r²SCAN, half a hole": 539.35, "LAK, whole hole": 538.92}, {"member": "cell 4, O 96 (In2Ga2)", "r²SCAN, whole hole": 538.89, "r²SCAN, half a hole": 539.25, "LAK, whole hole": 538.89}, {"member": "cell 5, O 102 (Ga3)", "r²SCAN, whole hole": 539.14, "r²SCAN, half a hole": 539.53, "LAK, whole hole": 539.11}, {"member": "cell 5, O 124 (Ga3)", "r²SCAN, whole hole": 539.01, "r²SCAN, half a hole": 539.52, "LAK, whole hole": 538.99}, {"member": "cell 5, O 130 (Ga3)", "r²SCAN, whole hole": 539.1, "r²SCAN, half a hole": 539.54, "LAK, whole hole": 539.09}, {"member": "cell 5, O 157 (Ga3)", "r²SCAN, whole hole": 539.17, "r²SCAN, half a hole": 539.72, "LAK, whole hole": 539.14}, {"member": "cell 5, O 158 (InGa2)", "r²SCAN, whole hole": 538.27, "r²SCAN, half a hole": 538.77, "LAK, whole hole": 538.21}, {"member": "cell 5, O 167 (Ga3)", "r²SCAN, whole hole": 538.9, "r²SCAN, half a hole": 539.39, "LAK, whole hole": 538.9}, {"member": "cell 5, O 169 (Ga2)", "r²SCAN, whole hole": 538.61, "r²SCAN, half a hole": 538.98, "LAK, whole hole": 538.59}, {"member": "cell 5, O 99 (InGa2)", "r²SCAN, whole hole": 538.29, "r²SCAN, half a hole": 538.78, "LAK, whole hole": 538.24}, {"member": "cell 6, O 101 (InGa2)", "r²SCAN, whole hole": 538.49, "r²SCAN, half a hole": 538.91, "LAK, whole hole": 538.47}, {"member": "cell 6, O 102 (InGa2)", "r²SCAN, whole hole": 538.44, "r²SCAN, half a hole": 538.94, "LAK, whole hole": 538.38}, {"member": "cell 6, O 119 (InGa3)", "r²SCAN, whole hole": 538.55, "r²SCAN, half a hole": 538.97, "LAK, whole hole": 538.55}, {"member": "cell 6, O 132 (InGa2)", "r²SCAN, whole hole": 538.71, "r²SCAN, half a hole": 539.19, "LAK, whole hole": 538.68}, {"member": "cell 6, O 135 (Ga3)", "r²SCAN, whole hole": 538.74, "r²SCAN, half a hole": 539.16, "LAK, whole hole": 538.69}, {"member": "cell 6, O 179 (InGa2)", "r²SCAN, whole hole": 538.78, "r²SCAN, half a hole": 539.2, "LAK, whole hole": 538.73}, {"member": "cell 6, O 74 (InGa2)", "r²SCAN, whole hole": 538.95, "r²SCAN, half a hole": 539.28, "LAK, whole hole": 538.95}, {"member": "cell 6, O 80 (Ga3)", "r²SCAN, whole hole": 538.9, "r²SCAN, half a hole": 539.44, "LAK, whole hole": 538.89}, {"member": "cell 7, O 104 (Ga3)", "r²SCAN, whole hole": 538.98, "r²SCAN, half a hole": 539.45, "LAK, whole hole": 538.94}, {"member": "cell 7, O 109 (In2Ga)", "r²SCAN, whole hole": 538.65, "r²SCAN, half a hole": 538.86, "LAK, whole hole": 538.56}, {"member": "cell 7, O 134 (Ga3)", "r²SCAN, whole hole": 539.71, "r²SCAN, half a hole": 540.2, "LAK, whole hole": 539.71}, {"member": "cell 7, O 135 (InGa2)", "r²SCAN, whole hole": 538.58, "r²SCAN, half a hole": 538.96, "LAK, whole hole": 538.53}, {"member": "cell 7, O 136 (InGa2)", "r²SCAN, whole hole": 538.71, "r²SCAN, half a hole": 538.98, "LAK, whole hole": 538.71}, {"member": "cell 7, O 171 (Ga3)", "r²SCAN, whole hole": 539.2, "r²SCAN, half a hole": 539.64, "LAK, whole hole": 539.18}, {"member": "cell 7, O 177 (Ga3)", "r²SCAN, whole hole": 539.05, "r²SCAN, half a hole": 539.53, "LAK, whole hole": 539.04}, {"member": "cell 7, O 99 (InGa2)", "r²SCAN, whole hole": 538.7, "r²SCAN, half a hole": 539.07, "LAK, whole hole": 538.68}, {"member": "cell 8, O 102 (Ga3)", "r²SCAN, whole hole": 538.39, "r²SCAN, half a hole": 538.88, "LAK, whole hole": 538.36}, {"member": "cell 8, O 135 (InGa2)", "r²SCAN, whole hole": 538.66, "r²SCAN, half a hole": 539.09, "LAK, whole hole": 538.64}, {"member": "cell 8, O 139 (Ga3)", "r²SCAN, whole hole": 538.81, "r²SCAN, half a hole": 539.12, "LAK, whole hole": 538.8}, {"member": "cell 8, O 155 (Ga3)", "r²SCAN, whole hole": 538.9, "r²SCAN, half a hole": 539.37, "LAK, whole hole": 538.88}, {"member": "cell 8, O 160 (Ga3)", "r²SCAN, whole hole": 539.05, "r²SCAN, half a hole": 539.42, "LAK, whole hole": 539.04}, {"member": "cell 8, O 174 (Ga4)", "r²SCAN, whole hole": 539.34, "r²SCAN, half a hole": 539.76, "LAK, whole hole": 539.35}, {"member": "cell 8, O 79 (InGa2)", "r²SCAN, whole hole": 538.64, "r²SCAN, half a hole": 539.12, "LAK, whole hole": 538.64}, {"member": "cell 8, O 97 (InGa2)", "r²SCAN, whole hole": 538.66, "r²SCAN, half a hole": 539.14, "LAK, whole hole": 538.63}], "agreement": {"margin": 0.1, "all methods": {"on_each_member's_sign": {"agree": 64, "disagree": 0}, "on_each_pair's_order": {"agree": 1409, "disagree": 4, "too_close_to_tell": 603}}, "r²SCAN, half a hole against r²SCAN, whole hole": {"on_each_member's_sign": {"agree": 64, "disagree": 0}, "on_each_pair's_order": {"agree": 1441, "disagree": 2, "too_close_to_tell": 573}, "mean_difference": 0.434, "mean_absolute_difference_as_percent_of_the_mean_size": 0.1, "mean_absolute_difference_in_changes_between_members_as_percent_of_their_mean_size": 26.0}, "LAK, whole hole against r²SCAN, whole hole": {"on_each_member's_sign": {"agree": 64, "disagree": 0}, "on_each_pair's_order": {"agree": 1539, "disagree": 0, "too_close_to_tell": 477}, "mean_difference": -0.0233, "mean_absolute_difference_as_percent_of_the_mean_size": 0.0, "mean_absolute_difference_in_changes_between_members_as_percent_of_their_mean_size": 7.7}}}]}